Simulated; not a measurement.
{"series": "Loss of a proton from M(VI) with 2 × silicate, at a net charge of 0", "what_changes": "the element M", "about": "These values are gathered from the members' own records, and the series may have further members that aren't given here. A pair of members is compared in the methods that have both. The methods disagree on it if two put it in opposite orders, each by more than any stated margin, and it's otherwise too close to tell if one is within that margin. Signs are counted likewise. A percentage is null where the mean size is within the margin. Agreement between methods doesn't show that they're right.", "quantities": [{"quantity": "pKa, with 12 outer waters", "methods_and_checks": ["Single points in def2-TZVPD and SMD water, with any CCSD(T) in a local approximation (DLPNO) and near its basis limit, on B3LYP-D4's structures and vibrations of the lowest forms that a learned potential proposed, at 25 °C. Any CCSD(T) has ωB97M-V's outer waters. All methods share their arrangements, which scatter by about 6 kJ/mol a solute, so small differences between members may be chance. Against 183 pKa values of complexes and oxoacids that were measured, or follow from measured constants, ωB97M-V's values with 12 outer waters were 1.6 powers of ten off on average (26% of their mean size), with a mean error of −0.3. The other methods' average misses were: PBE0-D3(BJ) 2.2, r²SCAN-D4 2.6, CCSD(T) 2.1 (on 81). Between like-charged cases that differ only in the ion or the ligand, the 1548 changes were off by 55% of their measured mean size, and 90% of the 1221 of a power of ten or more had the right sign. Within one oxidation state, the 563 changes were off by 80% of their measured mean size, and 85% of the 362 of a power of ten or more had the right sign. The check of ωB97M-V, whose marks were 2 powers of ten, 50% and 85%, was missed. "], "members": [{"member": "Mo", "note": "[MoO₂(H₃SiO₄)₂(H₂O)₂] ⇌ [MoO₂(H₃SiO₄)₂(OH)]⁻ + H₂O + H⁺.", "ωB97M-V": 5.6, "PBE0-D3(BJ)": 4.2, "r²SCAN-D4": 4.4}, {"member": "W", "note": "[WO₂(H₃SiO₄)₂(H₂O)₂] ⇌ [WO₂(H₃SiO₄)₂(OH)(H₂O)]⁻ + H⁺.", "ωB97M-V": 4.7, "PBE0-D3(BJ)": 3.4, "r²SCAN-D4": 3.1}], "agreement": {"margin": 0.5, "all methods": {"on_each_member's_sign": {"agree": 2, "disagree": 0}, "on_each_pair's_order": {"agree": 1, "disagree": 0}}, "PBE0-D3(BJ) against ωB97M-V": {"on_each_member's_sign": {"agree": 2, "disagree": 0}, "on_each_pair's_order": {"agree": 1, "disagree": 0}, "mean_difference": -1.35, "mean_absolute_difference_as_percent_of_the_mean_size": 26.2, "mean_absolute_difference_in_changes_between_members_as_percent_of_their_mean_size": 11.1}, "r²SCAN-D4 against ωB97M-V": {"on_each_member's_sign": {"agree": 2, "disagree": 0}, "on_each_pair's_order": {"agree": 1, "disagree": 0}, "mean_difference": -1.4, "mean_absolute_difference_as_percent_of_the_mean_size": 27.2, "mean_absolute_difference_in_changes_between_members_as_percent_of_their_mean_size": 44.4}}}, {"quantity": "pKa, with no outer waters", "methods_and_checks": ["Single points in def2-TZVPD and SMD water, with any CCSD(T) in a local approximation (DLPNO) and near its basis limit, on B3LYP-D4's structures and vibrations of the lowest forms that a learned potential proposed, at 25 °C. Each species' form was chosen by ωB97M-V, allowing for outer waters, and so needn't be its lowest without them, or in another method. Against 184 pKa values of complexes and oxoacids that were measured, or follow from measured constants, ωB97M-V's values with no outer waters were 3.7 powers of ten off on average (61% of their mean size), with a mean error of −1.6. The other methods' average misses were: PBE0-D3(BJ) 3.7, r²SCAN-D4 3.6, LC-ωPBE-D3(BJ) 3.8, CCSD(T) 4.3 (on 98). Between like-charged cases that differ only in the ion or the ligand, the 1583 changes were off by 91% of their measured mean size, and 87% of the 1256 of a power of ten or more had the right sign. Within one oxidation state, the 564 changes were off by 118% of their measured mean size, and 85% of the 363 of a power of ten or more had the right sign. The check of ωB97M-V, whose marks were 2 powers of ten, 50% and 85%, was missed. "], "members": [{"member": "Mo", "note": "[MoO₂(H₃SiO₄)₂(H₂O)₂] ⇌ [MoO₂(H₃SiO₄)₂(OH)]⁻ + H₂O + H⁺.", "ωB97M-V": 1.7, "PBE0-D3(BJ)": 3.4, "r²SCAN-D4": 3.0, "LC-ωPBE-D3(BJ)": 3.7}, {"member": "W", "note": "[WO₂(H₃SiO₄)₂(H₂O)₂] ⇌ [WO₂(H₃SiO₄)₂(OH)]⁻ + H₂O + H⁺.", "ωB97M-V": 0.9, "PBE0-D3(BJ)": 2.7, "r²SCAN-D4": 2.4, "LC-ωPBE-D3(BJ)": 2.8}], "agreement": {"margin": 0.5, "all methods": {"on_each_member's_sign": {"agree": 2, "disagree": 0}, "on_each_pair's_order": {"agree": 1, "disagree": 0}}, "PBE0-D3(BJ) against ωB97M-V": {"on_each_member's_sign": {"agree": 2, "disagree": 0}, "on_each_pair's_order": {"agree": 1, "disagree": 0}, "mean_difference": 1.75, "mean_absolute_difference_as_percent_of_the_mean_size": 134.6, "mean_absolute_difference_in_changes_between_members_as_percent_of_their_mean_size": 12.5}, "r²SCAN-D4 against ωB97M-V": {"on_each_member's_sign": {"agree": 2, "disagree": 0}, "on_each_pair's_order": {"agree": 1, "disagree": 0}, "mean_difference": 1.4, "mean_absolute_difference_as_percent_of_the_mean_size": 107.7, "mean_absolute_difference_in_changes_between_members_as_percent_of_their_mean_size": 25.0}, "LC-ωPBE-D3(BJ) against ωB97M-V": {"on_each_member's_sign": {"agree": 2, "disagree": 0}, "on_each_pair's_order": {"agree": 1, "disagree": 0}, "mean_difference": 1.95, "mean_absolute_difference_as_percent_of_the_mean_size": 150.0, "mean_absolute_difference_in_changes_between_members_as_percent_of_their_mean_size": 12.5}}}]}